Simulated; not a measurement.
{"formula": "Pt3Sb2", "space_group": "Ibam", "property": "electric field gradients and quadrupole couplings", "method": {"name": "r²SCAN", "program": "dft", "known_error": "These runs use's own PAW data, which differ from the ground state's."}, "notes": ["The gradients are for atoms at rest. Vzz is the tensor's principal value of largest size. A coupling is the size of eQVzz/h, for the isotope's tabulated quadrupole moment Q (Stone, IAEA, INDC(NDS)-0833, 2021). A site's number counts its element's sites in the structure's order.", "Spin–orbit coupling is left out, which can move the gradients at and beside Pt and Sb. In our tests it moved some heavy elements' by next to nothing, and Bi's in Bi₂Se₃ by over half.", "The remaining notes are on the crystal's structure and ground state.", "A real form can lie above another if it is made at high pressure or temperature. DFT can also misrank two forms, as r²SCAN puts rutile above anatase, and hcp Co above bcc."], "caution": "Some of these results are doubtful; see the notes after them.", "values": {"sites": {"Pt1": {"Vzz_1e21_V_per_m2": -22.5, "asymmetry": 0.34, "Vzz_axis": "along c (towards a neighbouring Pt)"}, "Pt2": {"Vzz_1e21_V_per_m2": 14.2, "asymmetry": 0.33, "Vzz_axis": "along c"}, "Sb": {"Vzz_1e21_V_per_m2": 13.4, "asymmetry": 0.25, "isotope": "121Sb", "quadrupole_coupling_size_MHz": 176, "highest_NQR_line_MHz": 52.3}}}, "structure": {"cell": {"a": 6.55, "b": 11.009, "c": 5.356}, "sites": [["Pt", "4a", 0, 0, 0.25], ["Pt", "8j", 0.1284, 0.3897, 0], ["Sb", "8j", 0.2399, 0.1542, 0]], "relaxed_in": "r²SCAN", "starting_structure": "a calculated one from the Materials Project"}, "ground_state": {"method": "r²SCAN", "program": "dft", "energy_above_hull_meV_per_atom": 8, "magnetic_order": "none"}, "notes_on_the_results": {"notes": ["By Löwdin's projections in the DFT code, Pt1's d orbitals hold 9.07 electrons, and dxy + dx²−y² − (dxz + dyz)/2 − dz² is +0.04, with z along the axis of Vzz; Pt2's d orbitals hold 9.10 electrons, and dxy + dx²−y² − (dxz + dyz)/2 − dz² is 0.00, with z along the axis of Vzz. These counts move charge from anions to cations, so they compare only between sites with like neighbours, and to about 0.03 electron. A positive imbalance makes Vzz more positive, but uneven p orbitals, which aren't counted, often outweigh it.", "The gradient at Pt1 and Pt2 is what is left of large parts that cancel.", "At Sb, a coarser mesh of k-points may change the gradient by up to a quarter, or by 0.04 × 10²¹ V/m² where it is small.", "We haven't compared a gradient at Pt1 and Pt2 with measurement, so the known error doesn't cover it.", "The remaining notes are on the crystal's structure and ground state.", "The crystal lies 8 meV per atom above another structure of this formula, one from our own calculations in space group R32."]}, "run_times": {"this_property": ["r²SCAN single point with electric field gradients (10 atoms, 2,025 k-points): 63 s on 16 vCPUs (Intel Xeon).", "r²SCAN single point with electric field gradients on a coarser k-mesh as a check (10 atoms, 960 k-points): 67 s on 4 vCPUs (Intel Xeon).", "r²SCAN single point (10 atoms, 576 k-points): 13 s on 16 vCPUs (AMD EPYC).", "Together these used 25 vCPU-minutes."]}}